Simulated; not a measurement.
{"formula": "BiTaO4", "space_group": "Pnna", "property": "pair of antisites", "of": {"defect": "Bi and Ta on each other's sites", "charge": 0}, "method": {"name": "r²SCAN supercell, relaxed in a fixed cell", "program": "dft", "known_error": "It wasn't checked against measurement; in seven tests a larger cell changed it by up to 0.34 eV, and may change it by more where the two atoms aren't neighbours or leave their sites."}, "notes": ["Two nearby atoms of unlike elements, from among Bi and Ta, were exchanged in a supercell of 96 atoms that repeats every 11.3 Å, and all atoms were relaxed in the fixed cell.", "Only the neutral defect was calculated, though in a crystal with a gap a charged one may cost less.", "The values leave out spin–orbit coupling.", "The remaining notes are on the crystal's structure and ground state.", "With spin–orbit coupling a gap in r²SCAN is usually too narrow, so it needn't be nearer the real one than the gap without."], "structure": {"cell": {"a": 5.66, "b": 11.8, "c": 4.984}, "sites": [["Bi", "4c", 0.25, 0, 0.2209], ["Ta", "4d", 0.6363, 0.25, 0.25], ["O", "8e", 0.0848, 0.0977, 0.9123], ["O", "8e", 0.1435, 0.6959, 0.0059]], "relaxed_in": "r²SCAN", "starting_structure": "a measured one from the Crystallography Open Database"}, "values": {"energy_to_exchange_two_nearby_atoms_eV": 2.63}, "ground_state": {"method": "r²SCAN", "program": "dft", "energy_above_hull_meV_per_atom": 0, "magnetic_order": "none"}, "notes_on_the_results": {"notes": ["The cheapest pair is Bi–Ta (4.01 Å), whose exchange takes 2.63 eV.", "The mean distance to the atoms that were nearest to each site goes from 2.23 to 2.06 Å with Ta on Bi's site (4 O, which end at 1.93 to 2.33 Å) and from 1.99 to 2.32 Å with Bi on Ta's site (6 O, which end at 2.18 to 2.67 Å). The distances that shorten by 0.4 Å or more, to under 3.6 Å, are 1 O–Ta from 2.75 to 1.81 Å, 1 O–Ta from 2.75 to 2.26 Å, 1 Bi–O from 2.75 to 2.32 Å, 1 Bi–O from 3.51 to 2.76 Å, 1 Bi–O from 4.38 to 3.48 Å, 1 Bi–O from 3.96 to 3.56 Å and 7 more, which may include new bonds. One O atom moves by 1.7 Å.", "The crystal's gap in r²SCAN is 3.54 eV, and the swap leaves 2.0 electrons in it, about 0.3 eV above the valence band.", "A learned potential (PET-OMat) gave DFT its first guesses, and found no other low minimum by pushing the atoms around this pair, leaving aside any in which it goes back. Also relaxed: Bi–Ta (3.67 Å), 0.74 eV higher. A further pair was relaxed only with that potential, which puts Bi–Ta (3.82 Å) higher, though it can misrank them.", "The remaining notes are on the crystal's structure and ground state.", "Without spin–orbit coupling, a wide gap in r²SCAN of an oxide of Bi is typically within about 10% of the measured edge of absorption."]}, "run_times": {"this_property": ["The learned potential PET-OMat, relaxations of a supercell with an antisite pair (96 atoms, 3 defect positions): 2.8 min on 16 vCPUs (Intel Xeon).", "r²SCAN relaxation in a fixed cell, 3 runs (96 atoms, 6 k-points): from 4.4 min (5 steps) to 9.4 min (11 steps) on 16 vCPUs (AMD EPYC), summing to 18 min.", "r²SCAN single point, 5 runs (96 atoms): from 2.8 min (3×3×3 k-mesh) to 3.4 min (6 k-points, spin-polarised) on 16 vCPUs (AMD EPYC), summing to 15 min.", "r²SCAN single point, 2 runs (24 atoms): 6 s (24 k-points) and 11 s (108 k-points) on 4 vCPUs (AMD EPYC).", "Together these used 9.7 vCPU-hours.", "Its runs, timed or not, include those on the perfect crystal."]}}